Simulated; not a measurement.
{"material": "amorphous SiO₂/largely crystalline HfO₂ with an oxide layer of 50% Ce and 50% Zr", "family": "dipole layers between amorphous silica and largely crystalline hafnia", "design": {"dopant": "Ce", "codopant": "Zr", "share": 50}, "added_cations_1e14_per_cm2": {"Ce": 3.63, "Zr": 3.63}, "method": "Learned potentials made this structure. NEP89 quenched the two films, and PET-MAD relaxed them, and then, with every mass set to 25 u, melted the middle of the stack at 5000 K, held it at 3200 K for 4.5 ps, cooled it to 1400 K in 9 ps and then to 100 K, and relaxed it. r²SCAN at 500 eV (PAW, Γ point, dipole correction) then relaxed it for up to 12 steps, towards 0.12 eV/Å. Atoms tagged 0 stayed where the potentials put them, and those tagged 2 moved as one body. The undoped stacks' and crystalline oxides' values were calculated beforehand in the DFT code, with the same PAW files. A threshold shift is the vacuum step of a blank, which is the same stack with a layer of HfO₂, less this stack's.", "check_against_measurements": "This method missed its check: for six elements, differences between mean shifts were 0.32 V off, where 0.25 was allowed and predicting no change gives 0.44. That supports a large change's direction, and not its size. The other quantities are unchecked. No measured shift was compared for Ce. No measured shift was compared for Zr.", "limits": "There is no silicon channel, gate metal or fixed charge, and the layer was put at the interface by hand. The potentials have no explicit long-range electrostatics. PET-MAD's energies favour large dipoles more than r²SCAN's do, so it probably exaggerates differences between layers. The slab's free faces can set its gap. The melt's height is fixed by an assumed volume for each oxide, which the added thickness mostly repeats.", "note": "This is one small glass. Its step scatters from glass to glass by 0.6 to 1.2 V, depending on the layer, so only the mean of many is a prediction. A state's shares are as the DFT code divides it among the atoms, and another division would give other shares.", "zero_of_the_shifts": "The blank only adds HfO₂ to HfO₂, which should shift nothing, yet its vacuum step lies 0.26 ± 0.05 V from that of the stack with no layer, for an unknown cause. So the zero of these shifts is unsure by about that much, and those from the blank were mostly more negative than the measured ones.", "threshold_shift_of_all_cells_V": {"mean": -0.404, "standard_error": 0.06, "cells": 124, "mean_from_the_stack_with_no_layer": -0.144}, "r2SCAN": {"vacuum_step_hafnia_less_silica_eV": 0.055, "slab_gap_eV": 1.136, "highest_filled_state_shares": {"O": 0.95, "Si": 0.0, "Hf": 0.05, "Ce": 0.0, "Zr": 0.0}, "lowest_empty_state_shares": {"O": 0.5, "Si": 0.5, "Hf": 0.0, "Ce": 0.0, "Zr": 0.0}, "threshold_shift_V": -0.789, "largest_force_left_eV_per_angstrom": 0.097, "dopants": {"Ce": {"effective_coordination_number": 4.78, "oxygen_bond_angstrom": 2.202, "share_of_its_oxygens_on_Si": 0.53, "share_of_its_oxygens_on_Hf": 0.32}, "Zr": {"effective_coordination_number": 5.69, "oxygen_bond_angstrom": 2.114, "share_of_its_oxygens_on_Si": 0.19, "share_of_its_oxygens_on_Hf": 0.71}}, "Si_O_Si_bridges": 41, "oxygens_on_one_Si": 13, "O_O_bonds": 0}, "structure_from_the_learned_potentials": {"cell_angstrom": [10.5, 10.5, 29.0], "elements": "O O Si O O O O O O O Si O O O Si Si O O Si Si O O Si Si O O Si O Si Si O Si Si Si Si Si O Si Si O Si O Si O O O O O Si O O O O O O Si O O O O O O O Si O O Si O O O O O O Hf Hf Hf O O O Hf O O O O O Hf O O O Hf Hf Hf O O O Hf O O O O O Hf O O O O O O O Hf O O O O Hf O Hf O O Hf Hf O O O Hf O O O O O Hf O Hf Hf Hf Hf O Hf O O O Hf O Hf O O O Ce O O Ce Ce O O O Zr Zr O O O O Ce Zr O Zr O O O", "tags": "101000101101001011110110100000111000111111111010111100001000001000010111221122212111221111121222212112122121221211111212211122222221111211122221111111111111111111111111", "positions_angstrom": [[8.386, 8.665, 9.92], [10.096, 2.97, 5.955], [0.31, 2.255, 13.093], [10.276, 7.886, 8.078], [8.275, 9.634, 7.435], [0.673, 5.413, 7.197], [9.338, 2.902, 13.434], [6.567, 9.819, 5.29], [1.212, 6.437, 9.667], [0.467, 7.65, 11.927], [7.968, 6.648, 6.304], [7.094, 7.357, 14.032], [10.433, 0.871, 7.5], [6.603, 4.826, 8.296], [8.27, 6.555, 14.825], [10.237, 1.318, 5.945], [6.427, 3.105, 12.579], [7.514, 2.545, 15.288], [5.299, 2.46, 9.851], [1.69, 6.943, 11.158], [8.426, 7.992, 5.448], [0.142, 1.376, 11.713], [5.361, 4.205, 12.148], [3.906, 7.888, 7.854], [4.034, 4.322, 13.138], [9.047, 0.356, 5.321], [1.273, 0.52, 8.331], [5.052, 3.951, 6.474], [8.095, 9.594, 5.822], [8.754, 8.41, 8.387], [6.147, 5.618, 12.123], [5.989, 7.04, 12.871], [1.319, 0.759, 10.752], [2.573, 0.771, 5.791], [4.541, 2.48, 6.925], [5.128, 10.182, 5.955], [10.023, 3.811, 15.759], [2.384, 4.596, 13.116], [7.76, 9.027, 11.375], [8.799, 8.748, 12.545], [8.686, 3.561, 14.823], [6.356, 8.132, 11.672], [10.121, 8.103, 13.213], [2.066, 5.583, 11.923], [2.948, 7.918, 11.303], [2.347, 10.496, 7.226], [4.926, 3.837, 10.621], [4.578, 6.407, 7.705], [7.825, 3.769, 8.68], [7.922, 4.986, 14.71], [7.044, 2.604, 9.406], [5.102, 1.148, 10.694], [7.896, 7.128, 7.873], [5.435, 1.147, 6.637], [3.135, 2.264, 6.129], [9.962, 4.317, 6.917], [2.49, 0.337, 11.764], [4.354, 2.448, 8.532], [2.32, 7.533, 7.615], [6.473, 6.124, 5.947], [8.878, 5.3, 6.194], [1.109, 0.936, 5.11], [4.248, 8.661, 9.211], [0.96, 6.769, 8.091], [9.624, 3.639, 8.364], [4.681, 8.892, 6.84], [5.628, 5.337, 7.098], [1.713, 1.71, 9.41], [3.78, 10.468, 5.031], [0.885, 1.519, 14.427], [2.132, 5.154, 14.621], [0.9, 10.049, 9.639], [5.768, 5.575, 21.958], [7.023, 2.073, 23.54], [1.058, 5.499, 16.553], [6.023, 2.058, 19.763], [8.491, 5.578, 22.145], [5.769, 2.074, 21.958], [5.731, 0.325, 23.914], [3.339, 7.272, 18.652], [5.729, 7.33, 23.914], [1.959, 3.599, 19.826], [10.013, 2.082, 18.26], [9.952, 5.619, 18.137], [0.476, 3.826, 23.906], [9.607, 7.326, 22.433], [2.176, 8.963, 18.105], [9.864, 7.281, 20.228], [4.432, 2.13, 18.3], [3.498, 0.129, 18.237], [0.496, 2.032, 16.45], [7.025, 9.072, 23.54], [9.875, 0.322, 20.267], [3.243, 2.076, 22.154], [5.771, 9.071, 21.956], [9.606, 3.826, 22.432], [0.477, 0.325, 23.907], [4.698, 7.406, 20.325], [8.493, 9.075, 22.146], [4.581, 3.762, 20.324], [9.956, 3.855, 20.395], [4.355, 7.328, 22.444], [4.887, 1.891, 14.48], [8.172, 7.324, 23.963], [2.918, 3.826, 23.966], [4.578, 5.576, 18.519], [5.73, 3.828, 23.915], [1.993, 5.623, 18.428], [8.17, 3.826, 23.958], [1.768, 9.075, 23.539], [7.021, 1.639, 17.902], [0.476, 7.326, 23.907], [7.205, 7.046, 19.422], [7.206, 0.325, 20.046], [6.018, 5.441, 19.911], [4.684, 3.988, 16.367], [0.614, 2.144, 19.924], [0.519, 5.57, 21.95], [9.845, 0.297, 16.506], [1.769, 5.574, 23.538], [7.024, 5.576, 23.539], [1.938, 7.411, 20.12], [4.647, 0.193, 20.108], [4.731, 8.893, 18.23], [9.606, 0.327, 22.434], [3.241, 9.078, 22.154], [2.917, 0.326, 23.969], [3.242, 5.577, 22.152], [0.516, 2.074, 21.952], [8.172, 0.324, 23.961], [4.357, 0.327, 22.445], [1.903, 0.497, 19.639], [8.873, 7.368, 18.25], [0.871, 9.15, 19.84], [6.084, 9.064, 19.778], [4.357, 3.828, 22.442], [1.514, 3.293, 12.765], [3.396, 3.918, 18.441], [7.445, 9.185, 18.062], [0.518, 9.071, 21.952], [8.489, 2.075, 22.145], [1.77, 2.075, 23.538], [2.915, 7.326, 23.967], [0.552, 5.524, 19.869], [4.822, 10.094, 13.194], [7.001, 10.344, 15.027], [7.034, 3.796, 19.645], [3.215, 0.455, 14.486], [1.855, 3.517, 17.034], [2.046, 0.769, 16.795], [4.262, 9.56, 11.127], [6.136, 8.849, 16.078], [4.618, 7.025, 13.696], [10.021, 9.079, 18.333], [8.182, 7.196, 16.305], [4.216, 5.763, 15.342], [5.697, 2.192, 16.357], [9.657, 6.748, 14.022], [0.343, 7.357, 16.501], [0.232, 9.112, 14.275], [4.683, 0.333, 16.499], [6.62, 1.104, 13.261], [8.666, 0.406, 18.424], [5.48, 6.953, 16.317], [0.791, 9.272, 16.23], [7.311, 0.043, 11.49], [2.665, 9.232, 15.25], [2.909, 6.575, 16.538]]}, "structure_after_r2SCAN": {"cell_angstrom": [10.5, 10.5, 29.0], "elements": "O O Si O O O O O O O Si O O O Si Si O O Si Si O O Si Si O O Si O Si Si O Si Si Si Si Si O Si Si O Si O Si O O O O O Si O O O O O O Si O O O O O O O Si O O Si O O O O O O Hf Hf Hf O O O Hf O O O O O Hf O O O Hf Hf Hf O O O Hf O O O O O Hf O O O O O O O Hf O O O O Hf O Hf O O Hf Hf O O O Hf O O O O O Hf O Hf Hf Hf Hf O Hf O O O Hf O Hf O O O Ce O O Ce Ce O O O Zr Zr O O O O Ce Zr O Zr O O O", "tags": "101000101101001011110110100000111000111111111010111100001000001000010111221122212111221111121222212112122121221211111212211122222221111211122221111111111111111111111111", "positions_angstrom": [[8.448, 8.576, 9.928], [10.096, 2.97, 5.955], [0.445, 2.05, 13.069], [10.276, 7.886, 8.078], [8.275, 9.634, 7.435], [0.673, 5.413, 7.197], [9.463, 2.67, 13.416], [6.567, 9.819, 5.29], [1.24, 6.341, 9.63], [0.551, 7.416, 11.903], [7.968, 6.648, 6.304], [7.224, 7.111, 14.007], [10.433, 0.871, 7.5], [6.603, 4.826, 8.296], [8.398, 6.289, 14.785], [10.237, 1.318, 5.945], [6.547, 2.873, 12.57], [7.656, 2.285, 15.281], [5.342, 2.342, 9.811], [1.795, 6.774, 11.122], [8.426, 7.992, 5.448], [0.221, 1.166, 11.708], [5.501, 3.987, 12.153], [3.906, 7.888, 7.854], [4.155, 4.096, 13.121], [9.047, 0.356, 5.321], [1.273, 0.52, 8.331], [5.052, 3.951, 6.474], [8.095, 9.594, 5.822], [8.754, 8.41, 8.387], [6.308, 5.39, 12.117], [6.105, 6.809, 12.86], [1.417, 0.635, 10.732], [2.573, 0.771, 5.791], [4.541, 2.48, 6.925], [5.128, 10.182, 5.955], [10.151, 3.51, 15.753], [2.503, 4.396, 13.038], [7.835, 8.849, 11.4], [8.912, 8.585, 12.535], [8.823, 3.3, 14.816], [6.473, 7.9, 11.665], [10.222, 7.882, 13.189], [2.238, 5.394, 11.831], [3.016, 7.784, 11.234], [2.347, 10.496, 7.226], [5.021, 3.694, 10.629], [4.578, 6.407, 7.705], [7.827, 3.755, 8.651], [8.061, 4.721, 14.672], [7.073, 2.54, 9.302], [5.174, 0.982, 10.55], [7.896, 7.128, 7.873], [5.435, 1.147, 6.637], [3.135, 2.264, 6.129], [9.962, 4.317, 6.917], [2.624, 0.214, 11.69], [4.354, 2.448, 8.532], [2.32, 7.533, 7.615], [6.473, 6.124, 5.947], [8.878, 5.3, 6.194], [1.109, 0.936, 5.11], [4.321, 8.612, 9.198], [0.96, 6.769, 8.091], [9.624, 3.639, 8.364], [4.681, 8.892, 6.84], [5.628, 5.337, 7.098], [1.731, 1.673, 9.423], [3.78, 10.468, 5.031], [1.05, 1.301, 14.375], [2.232, 4.913, 14.547], [0.958, 9.981, 9.588], [6.005, 5.189, 21.898], [7.26, 1.687, 23.48], [1.237, 5.165, 16.501], [6.219, 1.695, 19.717], [8.728, 5.191, 22.085], [6.006, 1.688, 21.898], [5.968, -0.062, 23.855], [3.544, 6.908, 18.609], [5.966, 6.944, 23.854], [2.155, 3.219, 19.738], [10.198, 1.713, 18.229], [10.148, 5.249, 18.089], [0.713, 3.44, 23.846], [9.844, 6.939, 22.373], [2.369, 8.595, 18.048], [10.084, 6.917, 20.16], [4.607, 1.759, 18.241], [3.679, -0.238, 18.192], [0.644, 1.713, 16.414], [7.262, 8.686, 23.48], [10.091, -0.059, 20.216], [3.48, 1.69, 22.094], [6.009, 8.684, 21.896], [9.843, 3.439, 22.372], [0.714, -0.061, 23.847], [4.922, 7.035, 20.266], [8.73, 8.688, 22.086], [4.793, 3.388, 20.255], [10.166, 3.47, 20.334], [4.592, 6.942, 22.384], [5.029, 1.618, 14.491], [8.41, 6.937, 23.903], [3.155, 3.439, 23.906], [4.783, 5.222, 18.467], [5.967, 3.442, 23.855], [2.199, 5.263, 18.377], [8.408, 3.439, 23.898], [2.005, 8.688, 23.48], [7.188, 1.241, 17.852], [0.713, 6.939, 23.847], [7.417, 6.666, 19.355], [7.419, -0.038, 20.009], [6.225, 5.067, 19.848], [4.825, 3.65, 16.355], [0.827, 1.765, 19.875], [0.756, 5.183, 21.89], [10.009, -0.035, 16.447], [2.006, 5.187, 23.478], [7.262, 5.189, 23.479], [2.157, 7.048, 20.071], [4.857, -0.181, 20.044], [4.932, 8.53, 18.172], [9.843, -0.06, 22.374], [3.478, 8.692, 22.094], [3.154, -0.06, 23.909], [3.479, 5.191, 22.092], [0.753, 1.687, 21.892], [8.409, -0.062, 23.901], [4.594, -0.06, 22.385], [2.111, 0.12, 19.586], [9.092, 7.0, 18.204], [1.071, 8.769, 19.784], [6.289, 8.697, 19.733], [4.595, 3.442, 22.383], [1.608, 3.11, 12.672], [3.603, 3.573, 18.356], [7.631, 8.826, 18.024], [0.755, 8.684, 21.892], [8.726, 1.688, 22.086], [2.007, 1.689, 23.478], [3.152, 6.939, 23.907], [0.756, 5.124, 19.806], [4.966, 9.863, 13.194], [7.168, 10.087, 15.026], [7.232, 3.421, 19.553], [3.346, 0.166, 14.493], [2.019, 3.183, 16.956], [2.187, 0.43, 16.753], [4.404, 9.414, 11.145], [6.327, 8.536, 16.106], [4.725, 6.778, 13.649], [10.212, 8.733, 18.272], [8.34, 6.905, 16.269], [4.383, 5.439, 15.29], [5.849, 1.857, 16.363], [9.755, 6.506, 13.946], [0.494, 7.012, 16.463], [0.365, 8.858, 14.254], [4.838, -0.03, 16.438], [6.788, 0.872, 13.33], [8.866, 0.044, 18.396], [5.676, 6.579, 16.215], [0.946, 8.934, 16.21], [7.309, -0.162, 11.488], [2.804, 8.913, 15.206], [3.092, 6.234, 16.496]]}, "run_times": ["melt and quench of 2 cells with the learned potential PET-MAD, 64 runs (168 atoms): 3,961 to 6,236 s each on 4 vCPUs (AMD EPYC, Intel Xeon).", "r²SCAN relaxation, 126 runs (168 atoms): 419 to 7,261 s each on 16 vCPUs (AMD EPYC, Intel Xeon).", "HSE06 single point, 4 runs (168 atoms): 572 to 2,660 s each on 16 vCPUs (AMD EPYC, Intel Xeon).", "r²SCAN relaxation, with no result as it passed its time limit: 21,604 s on 16 vCPUs (AMD EPYC)."]}